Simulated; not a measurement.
{"formula": "MnNi2Pd", "space_group": "P4/mmm", "property": "orbital make-up of the electronic states", "method": {"name": "r²SCAN, with Löwdin's projections of the states", "program": "our DFT code", "known_error": "In our tests on 61 crystals, our DFT code and VASP agreed within 0.05 eV on a centre and 1 point on a share nine times in ten, but another choice of orbitals often changes a share by 10 to 60% of itself, and typically moves a centre by 0.1 eV, or by 0.3 for an early metal's d and 0.7 for a metal's p."}, "notes": ["Our DFT code projects the states on free atoms' orbitals, made orthogonal by Löwdin's method, and our own script averages over energy, so counts and shares are approximate.", "A shell's centre is the mean energy of the middle 80% of its filled states, over all its element's atoms, and its marks are the means around their 10% and 90% points. Its count includes its share of the bonds, so a formally empty shell has one too.", "Energies are from the Fermi level, and states are counted down to −12 eV. A shell may have gaps between its marks, so its centre is a mean and needn't be a level. Weight in a distant band can pull a mark far out, and the centre too.", "Densities of states are of both spins, and are converged to about 5%, except beside narrow peaks and in dips. Those at the Fermi level are averaged over about 0.1 eV, so beside a steep edge they take in its tail.", "The rest of the states lies in shells that aren't named, such as most elements' outer s, or in no orbital, as between the atoms. Most metals' empty p shells aren't projected on, so their neighbours' counts and shares take in part of that weight.", "The remaining notes are on the crystal's structure and ground state.", "r²SCAN can give a metal moments that are too large, or that the real one lacks, and can choose the wrong order."], "values": {"filled_shells": {"Mn 3d": {"electrons_per_atom": 5.6, "centre_eV": -2.55, "lower_mark_eV": -4.7, "upper_mark_eV": -0.8}, "Ni 3d": {"electrons_per_atom": 8.8, "centre_eV": -1.86, "lower_mark_eV": -3.9, "upper_mark_eV": -0.7}, "Pd 4d": {"electrons_per_atom": 9.3, "centre_eV": -3.54, "lower_mark_eV": -5.1, "upper_mark_eV": -1.1}}, "states_at_the_fermi_level_per_eV_per_atom": 0.48, "mean_states_per_eV_per_atom_in_ranges_from_the_fermi_level": {"−1.5 to 0 eV": 1.85, "−0.3 to 0 eV": 0.61, "0 to 0.3 eV": 0.49, "0 to 1.5 eV": 0.35}, "shares_at_the_fermi_level_percent": {"Ni 3d": 57, "Mn 3d": 10, "Pd 4d": 10, "the rest": 22}, "states_at_the_fermi_level_per_eV_per_atom_of_its_element": {"Mn 3d": 0.2, "Ni 3d": 0.55, "Pd 4d": 0.19}}, "structure": {"cell": {"a": 3.693, "c": 3.658}, "sites": [["Mn", "1a", 0, 0, 0], ["Ni", "2e", 0, 0.5, 0.5], ["Pd", "1c", 0.5, 0.5, 0]], "relaxed_in": "r²SCAN", "starting_structure": "a calculated one from the Alexandria database"}, "ground_state": {"method": "r²SCAN", "program": "our DFT code", "energy_above_hull_meV_per_atom": 61, "magnetic_order": "ferromagnetic"}, "notes_on_the_results": {"notes": ["Within 1.5 eV of the Fermi level the density of states, per eV and atom and averaged over about 0.1 eV, is highest (2.91) at −1.00 eV. It stays above half of that from −2.38 to −0.58 eV, which reaches beyond those 1.5 eV. Within 1.5 eV of the Fermi level it is lowest (0.15) at +1.10 eV."]}, "run_times": {"this_property": ["Our DFT code, r²SCAN single point with density of states (4 atoms, 10×10×10 k-mesh, 18×18×18 k-mesh for the density of states, spin-polarised): 2.0 min on 4 vCPUs (Intel Xeon)."]}}